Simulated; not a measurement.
{"formula": "Na6Si3OS8", "space_group": "P2_1/c", "property": "an insulator's band gap by Slater's half-occupation idea, a semilocal stand-in for GW", "method": {"name": "the DFT-1/2 method, starting from the crystal as relaxed in r²SCAN", "program": "VASP 6.6.1; Quantum ESPRESSO 7.5 for the free atoms' tabulated potentials", "run_in": "PBEsol-1/2", "in_general": "Ferreira, Marques and Teles's method (2008) adds to PBEsol the change in an atom's potential on losing half an electron, cut off to give the widest gap. It is self-consistent, without spin–orbit coupling. Against Tran and Blaha's measured gaps (2017), ours average 0.3 eV too wide for 32 semiconductors (at worst 1.0), and too narrow for five wide-gap oxides (0.5), seven wide-gap halides (1.0), and copper(I) oxide and halides (0.9). Quantum ESPRESSO's atomic code gives that change in the potential, and VASP the levels. Our own scripts trim the change, add it to the PAW data, choose the shells and radii, and find the band edges.", "caveats": ["Its base functional and its rule for d shells were kept here partly because the alternatives overshot measured gaps further, and this crystal may have been among those compared."]}, "values": {"band_gap_in_PBEsol-1/2_in_eV": 4.54, "excess_of_the_least_direct_gap_over_the_band_gap_in_PBEsol-1/2_in_eV": 0}, "structure": {"cell": {"a": 6.798, "b": 14.33, "c": 17.489, "beta": 112.23}, "sites": [["Na", "4e", 0.0105, 0.0744, 0.0888], ["Na", "4e", 0.0712, 0.6521, 0.8626], ["Na", "4e", 0.1024, 0.1861, 0.3256], ["Na", "4e", 0.2739, 0.0622, 0.5277], ["Na", "4e", 0.3485, 0.5011, 0.2919], ["Na", "4e", 0.4592, 0.1726, 0.9869], ["Si", "4e", 0.1911, 0.6462, 0.6509], ["Si", "4e", 0.3043, 0.643, 0.1246], ["Si", "4e", 0.4884, 0.2321, 0.1754], ["O", "4e", 0.1874, 0.7417, 0.1295], ["S", "4e", 0.0869, 0.5381, 0.1229], ["S", "4e", 0.1026, 0.1164, 0.843], ["S", "4e", 0.2092, 0.2464, 0.072], ["S", "4e", 0.2464, 0.6757, 0.3417], ["S", "4e", 0.2863, 0.5622, 0.574], ["S", "4e", 0.4116, 0.141, 0.2603], ["S", "4e", 0.4179, 0.6357, 0.0301], ["S", "4e", 0.4365, 0.6289, 0.775]], "relaxed_in": "r²SCAN", "starting_structure": "a measured one from the Crystallography Open Database"}, "notes_on_the_results": {"notes": ["Band gap in PBEsol-1/2, by VASP, on the structure that r²SCAN gave: 4.54 eV, direct, at the zone-boundary point k = (0.5, 0, 0). Here k is in the reciprocal axes of the conventional cell.", "In plain PBEsol, the valence top's projection on the atoms' orbitals is 99% S p. Half an electron was taken from S 3p.", "The radius was scanned on a coarser k-mesh, where plain PBEsol gives a gap of 3.36 eV. With S 3p's potential cut off at 1.57, 1.83 and 2.14 Å, the gap is 4.48, 4.54 and 4.37 eV, so 1.77 Å was taken, at the peak of a curve through those.", "With the correction, the projection is 98% S p at the valence top, and 34% Si s, 33% S p and 17% S d at the conduction bottom. Only 52% of the bottom projects on the atoms' orbitals, so much of it lies outside their spheres, which those shares don't show.", "Band gap in r²SCAN itself, by our DFT code in the ground state: 4.09 eV, indirect, from the zone-boundary point k = (0.5, 0, 0) to Γ."]}, "run_times": {"this_calculation": ["VASP, PBEsol-1/2 ground state and band-edge search, with the coarser runs that choose the correction (72 atoms, 8 k-points): 70 min on 60 vCPUs (Intel Xeon)."]}}